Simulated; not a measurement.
{"formula": "SrVO2(SeO3)F", "space_group": "Pbca", "property": "point defect", "of": {"defect": "Li on Sr's site"}, "method": {"name": "r²SCAN supercell at one k-point, searched from several starting structures in PBEsol, corrected for its size, and set against HSE06's band edges", "program": "VASP 6.6.1, with our DFT code for the band edges and the permittivity, and pydefect 0.10.1 for the correction", "known_error": "Twenty-four acceptors' levels were 0.26 eV from measured ones on average, and mostly too deep; formation energies were 0.5 eV off for Schottky and Frenkel pairs, nearly all in halides, and a like calculation of neutral oxygen vacancies was 0.8 eV off."}, "notes": ["Charges from +1 to −1 were calculated, in a supercell of 144 atoms whose images lie 12.7 Å apart. There, at one mean-value k-point, away from Γ, VASP relaxed nine defect structures with PBEsol, and then, with r²SCAN, the best at each charge that the defect held. A relaxation stops, often at its first step in the second functional, once it is predicted to gain under 4 meV more in the first or 8 meV in the second, and that gain is counted. One that runs out of steps may have up to 50 meV left. The size correction (after Kumagai and Oba) uses a static permittivity of 7.0 to 12.9 by axis.", "This Li has no valence electron left to give once the defect's charge is −1, so at +1 the further holes are on the host's atoms. Only the nearest neighbours are listed, so longer bonds may be left out. In such a compound of V, HSE06's gap may be too wide as well as too narrow, and the levels' depths err with it. The edges' error also passes into the formation energies of charged states, and of those with a shallow or localised carrier.", "The remaining notes are on the crystal's structure and ground state.", "In our tests on thirteen oxides of pentavalent V, the gap in r²SCAN was from 13% narrower than the measured one to 30% wider, and more often wider."], "caution": "Some of these results are doubtful; see the notes after them.", "structure": {"cell": {"a": 8.033, "b": 12.888, "c": 9.806}, "sites": [["Sr", "8c", 0.136, 0.1792, 0.2341], ["V", "8c", 0.0862, 0.5962, 0.9511], ["Se", "8c", 0.1707, 0.5915, 0.5542], ["O", "8c", 0.0484, 0.0158, 0.373], ["O", "8c", 0.1284, 0.6122, 0.391], ["O", "8c", 0.1363, 0.1545, 0.5692], ["O", "8c", 0.1859, 0.6684, 0.8428], ["O", "8c", 0.2288, 0.0387, 0.0575], ["F", "8c", 0.0982, 0.7011, 0.1061]], "relaxed_in": "r²SCAN", "starting_structure": "a measured one from the Crystallography Open Database"}, "values": {"host_band_gap_eV": 4.49, "stable_charges": [1, -1], "further_charges_may_be_stable": true, "transition_levels": [{"charges": "+1/-1", "above_valence_band_eV": 1.24, "below_conduction_band_eV": 3.24}], "formation_energy_with_fermi_level_at_valence_band_top_eV": {"+1": 0.93, "-1": 3.42}, "formation_energy_with_fermi_level_in_mid_gap_eV": 1.18, "growth_for_these_energies": {"favours_the_defect": "most", "chemical_potentials_from_elements_at_0_K_eV": {"Li": -3.74, "Sr": -7.51}, "in_equilibrium_with": ["O₂ gas at 1000 K and 1 bar", "solid V₂O₃(SeO₃)₂ from the Materials Project", "solid LiF from the Materials Project"]}}, "ground_state": {"method": "r²SCAN", "program": "our DFT code", "energy_above_hull_meV_per_atom": 0, "magnetic_order": "none"}, "notes_on_the_results": {"notes": ["Aligned by the mean electrostatic potential, HSE06's valence-band top lies 0.66 eV below r²SCAN's, and its conduction-band bottom 0.56 eV above r²SCAN's, whose gap is 3.27 eV with the supercell's settings. Unless it is said below, a deep level stays put while those edges move, so its depth changes by that edge's shift.", "The level (+1/−1) takes more than one electron at once, but there the charge 0 lies 0.10 eV higher with its hole self-trapped (and its self-interaction taken out), so near that a negative U isn't shown.", "At a charge of −1, it has 3 O at 2.04 Å and 1 F at 2.37 Å, where Sr had 2 F at 2.46 to 2.49 Å and 6 O at 2.59 to 2.68 Å (of which 3 O are now 2.84 to 3.50 Å away and 1 F is now 2.96 Å away), and lies 0.9 Å off the site. At a charge of +1, it has 1 F at 2.04 Å and 3 O at 2.10 to 2.20 Å, where Sr had 2 F at 2.46 to 2.49 Å and 6 O at 2.59 to 2.68 Å (of which 3 O are now 3.20 to 4.52 Å away and 1 F is now 3.18 Å away), and lies 0.9 Å off the site, and one O atom has moved 1.4 Å away from the defect's site.", "The following capture's numbers are only for information, and aren't settled, since one of its two states is never stable. At a charge of 0 the defect can capture an electron from the conduction-band bottom, which frees 3.34 eV. The atoms then move, by 3.3 amu^½ Å in mass-weighted distance, and give 1.32 eV to phonons, so the emission peaks at 2.02 eV. Of that relaxation, 0.29 eV is the correction for the cell's size, mostly for the ions' polarisation beyond it. The motion and its forces are only those within the cell. By the forces that set off that motion, the phonons' mean energy is 61 meV, and so the Huang–Rhys factor is 22. That makes the band 0.67 eV wide at half its height in the cold, and 0.73 eV at 300 K. The two states' parabolas cross 0.77 eV up, which is the classical barrier to capture without light. Any error in HSE06's gap passes into these energies. This capture is at the level (0/−1), 1.15 eV above the valence-band top and 3.34 eV below the conduction-band bottom. That isn't among the levels above, since the state at a charge of 0 misses being stable by 0.10 eV where it comes nearest. In that state the hole traps itself. 63% of its orbital is on one O, with 24% on another O nearby. The first O's bond to V, of 1.65 Å, lengthens by 0.10 Å, and its bond to Sr, of 2.64 Å, lengthens by 0.04 Å. Farther out, one O at 2.65 Å moves most, by 0.41 Å.", "With the Fermi level at the valence-band top, the formation energy is 2.27 eV at a charge of 0. By these runs that charge is never stable.", "F₂ and O₂ are taken as no richer than at 1000 K and 1 bar, and all else is at 0 K. With the Fermi level less than 1.07 eV below the conduction-band bottom its energy is below zero, so it would form until it had pushed the Fermi level back."]}, "run_times": {"this_property": ["Our DFT code, r²SCAN single point (72 atoms, 12 k-points): 19 s on 16 vCPUs (AMD EPYC).", "Our DFT code, HSE06 single point with band energies (72 atoms, 4 k-points, bands at 1 k-point): 4.0 min on 32 vCPUs (AMD EPYC).", "Our DFT code, r²SCAN single point with band energies (72 atoms, 24 k-points, bands at 4 k-points): 27 s on 16 vCPUs (AMD EPYC).", "Our DFT code, r²SCAN DFPT Γ-point phonons, permittivity and Born charges with their ground state (72 atoms, 12 k-points, further k-points of its own for the field's response): 7.2 min on 16 vCPUs (AMD EPYC).", "pydefect, finite-size charge corrections, 18 runs: 2 to 6 s each on 4 vCPUs, summing to 69 s.", "Its runs, timed or not, include those on the perfect crystal, and any on an element, but not those behind its hull of competing phases."]}}